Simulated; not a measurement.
{"formula": "ZrFe4Sb", "space_group": "F-43m", "property": "relaxed structure and formation energy", "method": {"name": "r²SCAN", "program": "dft", "known_error": "On magnetic metals in our tests, it missed measured formation enthalpies by 0.08 eV per atom and volumes by 2% on average. Its competing phases and elements may have used any of our builds. Put on one zero, their energies agreed within 0.13 meV per atom in nine of ten, but about one magnetic run in fifty ended in another state."}, "notes": ["A learned potential took the relaxation's first steps, and DFT finished it. No distortion of lower symmetry was looked for, except any that an order of spins or orbitals brings, so the crystal may be unstable against one.", "The values with spin–orbit coupling rest on a further run, with no atom moved and the spins started along c. All the others leave it out.", "The hull is built from a list of measured and predicted phases of these elements, in the same method. Most of those were relaxed by a learned potential and then loosely by DFT, which in a few left the potential's cell as it was.", "In our tests the cohesive energies of 22 transition metals missed by 0.4 eV per atom on average, and a compound carries its elements' errors in proportion.", "The states at the Fermi level are averaged over about 0.1 eV.", "The formation energy is relative to ω-Zr (lower in r²SCAN than its usual form), ferromagnetic bcc Fe and rhombohedral Sb.", "Our list of phases has no other structure of this formula, so none was compared.", "r²SCAN puts the magnetic metals Cr, Fe and Co too low in energy beside many of their compounds, so one that has been made can seem unstable, most of all where that element is among its competing phases. In our tests, the formation energies of CoSb, Co₂P, Zr₂Co, HfCo₂, FeGe, FeSi and Cr₃Si lay about 0.1 to 0.2 eV per atom above measured ones, but those of Pt's alloys with Cr or Fe (CrPt₃, FePt, FePt₃ and Fe₃Pt) lay about as far below.", "r²SCAN can give a metal moments that are too large, or that the real one lacks, and can choose the wrong order."], "values": {"formation_energy_eV_per_atom": -0.142, "energy_above_hull_meV_per_atom": 130, "cohesive_energy_eV_per_atom": 4.62, "band_gap_eV": 0.0, "states_at_fermi_level_per_eV_per_atom": 0.21, "unenhanced_sommerfeld_coefficient_mJ_per_K2_per_mol_of_atoms": 0.49, "density_g_per_cm3": 8.18, "volume_Å3_per_atom": 14.76, "magnetic_order": "ferrimagnetic", "kind_of_order_is_decided_in_this_method": true, "net_moment_μB_per_formula_unit": 9.01, "formation_energy_with_spin_orbit_eV_per_atom": -0.14, "band_gap_with_spin_orbit_eV": 0.0, "states_at_fermi_level_with_spin_orbit_per_eV_per_atom": 0.21, "dimensions_of_bonding": 3, "is_polar": false, "nearest_neighbours_Å": {"Fe–Fe": 2.49, "Fe–Sb": 2.93, "Zr–Fe": 2.93}, "neighbours": {"Zr": "12 Fe at 2.93 Å and 4 Sb at 3.06 Å", "Fe": "6 Fe (3 at 2.49 and 3 at 2.52 Å), 3 Zr at 2.93 Å and 3 Sb at 2.93 Å [icosahedron]", "Sb": "12 Fe at 2.93 Å and 4 Zr at 3.06 Å"}, "lowest_mixture_of_other_formulas": [{"formula": "Fe", "share_of_atoms": 0.667}, {"formula": "ZrSb", "space_group": "Cmcm", "share_of_atoms": 0.333, "formation_energy_eV_per_atom": -0.814, "structure_is_from": "the Materials Project"}], "energy_above_that_mixture_meV_per_atom": 130}, "structure": {"cell": {"a": 7.076}, "sites": [["Zr", "4a", 0, 0, 0], ["Fe", "16e", 0.6257, 0.6257, 0.6257], ["Sb", "4c", 0.25, 0.25, 0.25]], "relaxed_in": "r²SCAN", "before_relaxation": {"source": "a calculated one from the Alexandria database", "space_group": "F-43m", "cell": {"a": 7.028}, "sites": [["Zr", "4a", 0, 0, 0], ["Fe", "16e", 0.6255, 0.6255, 0.6255], ["Sb", "4c", 0.25, 0.25, 0.25]]}}, "notes_on_the_results": {"notes": ["It has no gap, as the valence and conduction bands overlap, by at least 0.29 eV.", "With spin–orbit coupling it has no gap, as the valence and conduction bands, of both spins together, overlap by at least 0.29 eV. Without it there is none, as they overlap by at least 0.29 eV. The two overlaps come from different k-points, so a change in them needn't all be the coupling's."]}, "run_times": {"relaxation_and_ground_state": ["The learned potential PET-OMat, first guess at the structure, which DFT may not use (6 atoms): 8 s on 4 vCPUs (AMD EPYC).", "r²SCAN single point, 2 runs (6 atoms, spin-polarised): 19 s (5×5×5 k-mesh) and 30 s (8×8×8 k-mesh, light settings) on 4 vCPUs (Intel Xeon).", "r²SCAN relaxation (6 atoms, 432 k-points, spin-polarised, 5 steps): 31 s on 4 vCPUs (Intel Xeon).", "r²SCAN relaxation, 3 runs (12 atoms, spin-polarised): from 14 s (256 k-points, 7 steps) to 38 s (216 k-points, 9 steps) on 16 vCPUs (AMD EPYC), summing to 69 s.", "r²SCAN single point, 8 runs: from 3 s (6 atoms, 8×8×8 k-mesh, light settings) to 37 s (12 atoms, 256 k-points, spin-polarised, light settings) on 4 vCPUs, summing to 1.8 min.", "r²SCAN single point, 2 runs (12 atoms, spin-polarised): 10 s (256 k-points, light settings) and 21 s (500 k-points) on 16 vCPUs.", "r²SCAN single point with band energies, 4 runs (6 atoms, 1,024 k-points, spin-polarised): from 10 s (bands at 11 k-points) to 50 s (bands at 96 k-points) on 4 vCPUs, summing to 1.7 min.", "r²SCAN single point with band energies (6 atoms, 1,024 k-points, bands at 256 k-points, spin-polarised): 10 s on 16 vCPUs (AMD EPYC).", "r²SCAN single point with density of states (6 atoms, 6×6×6 k-mesh, 12×12×12 k-mesh for the density of states, spin-polarised): 31 s on 4 vCPUs (Intel Xeon).", "r²SCAN+SOC single point with density of states (6 atoms, 6×6×6 k-mesh, 12×12×12 k-mesh for the density of states): 29 s on 16 vCPUs (Intel Xeon).", "r²SCAN+SOC single point with band energies (6 atoms, 6×6×6 k-mesh, bands at 13 k-points): 48 s on 4 vCPUs (Intel Xeon).", "Together these used 62 vCPU-minutes."]}}